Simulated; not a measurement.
{"formula": "Na2B12I12", "space_group": "P-1", "property": "point defect", "of": {"defect": "I vacancy", "site": ["I", "2i", 0.3317, 0.4942, 0.2363]}, "method": {"name": "DD-RSH-CAM supercell at one k-point, with the atoms held where r²SCAN+rVV10 left them after a search in PBEsol, and corrected for its size", "program": "VASP 6.6.1, with our DFT code for the band gap and the permittivities, and pydefect 0.10.1 for the correction", "known_error": "Seven anion vacancies' levels were 0.2 eV from measured ones on average."}, "notes": ["The remaining notes are on the crystal's structure and ground state.", "The gap in r²SCAN+rVV10 is typically 20 to 30% too narrow, by our tests.", "With spin–orbit coupling a gap in r²SCAN+rVV10 is usually too narrow, so it needn't be nearer the real one than the gap without."], "caution": "The crystal's structure or ground state is in some doubt; see the notes after the results.", "structure": {"cell": {"a": 10.026, "b": 10.197, "c": 17.322, "alpha": 72.75, "beta": 70.7, "gamma": 59.59}, "sites": [["Na", "2i", 0.1547, 0.2082, 0.06], ["Na", "2i", 0.378, 0.1985, 0.5897], ["B", "2i", -0.0109, 0.8885, 0.595], ["B", "2i", 0.0353, 0.045, 0.5759], ["B", "2i", 0.0664, 0.81, 0.5009], ["B", "2i", 0.1395, 0.062, 0.4709], ["B", "2i", 0.1597, 0.9172, 0.4244], ["B", "2i", 0.1739, 0.8761, 0.5302], ["B", "2i", 0.3144, 0.5179, 0.0366], ["B", "2i", 0.3574, 0.6701, 1.0313], ["B", "2i", 0.4266, 0.4972, 0.1046], ["B", "2i", 0.3692, 0.6187, 0.9382], ["B", "2i", 0.4829, 0.339, 0.0555], ["B", "2i", 0.4471, 0.4147, 0.9532], ["I", "2i", -0.0241, 0.7406, 0.7133], ["I", "2i", 0.0723, 0.5461, 0.084], ["I", "2i", 0.0785, 0.1061, 0.6726], ["I", "2i", 0.1477, 0.5693, 0.4983], ["I", "2i", 0.1668, 0.8832, 1.0734], ["I", "2i", 0.3317, 0.4942, 0.2363], ["I", "2i", 0.209, 0.7647, 0.8551], ["I", "2i", 0.3192, 0.1432, 0.4302], ["I", "2i", 0.3639, 0.8115, 0.3274], ["I", "2i", 0.4621, 0.1324, 0.1259], ["I", "2i", 0.3787, 0.3047, 0.8935], ["I", "2i", 0.3923, 0.7109, 0.5711]], "relaxed_in": "r²SCAN+rVV10", "starting_structure": "a guess, made by putting other elements into another crystal's structure, and relaxing or resizing it with learned potentials"}, "values": {"host_band_gap_eV": 3.78, "stable_charges": [1, 0, -1], "transition_levels": [{"charges": "+1/0", "above_valence_band_eV": 1.01, "below_conduction_band_eV": 2.77}, {"charges": "0/-1", "above_valence_band_eV": 3.55, "below_conduction_band_eV": 0.23}]}, "ground_state": {"method": "r²SCAN+rVV10", "program": "our DFT code", "energy_above_hull_meV_per_atom": 0, "magnetic_order": "none"}, "notes_on_the_results": {"notes": ["Charges from +3 to −1 were calculated, in a supercell of 52 atoms whose images lie 10.0 Å apart. There, at one mean-value k-point, away from Γ, VASP relaxed ten defect structures with PBEsol, and then, with r²SCAN+rVV10, the best at each charge that the defect held. A relaxation stops, often at its first step in the second functional, once it is predicted to gain under 4 meV more in the first or 8 meV in the second, and that gain is counted. One that runs out of steps may have up to 50 meV left. The size correction (after Kumagai and Oba) uses a static permittivity taken as 4.6 to 5.4 by axis. In our DFT code's perturbation theory with r²SCAN a polar vibration is too near zero in frequency to fix the permittivity, and that vibration is taken as real and very soft. Of two sites it is on the one that is lowest at a charge of +1, by 0.35 eV in PBEsol. Its other charges were started only there, and on another site its levels may differ. Of the twelve sites that I has, only three were calculated.", "VASP then ran DD-RSH-CAM on three of the defect's structures and on the perfect cell, with the atoms held. Those are the states that were stable in r²SCAN or might become so, and the hybrid hasn't tested any other charge. The valence-band top is the perfect cell's highest level, moved by r²SCAN's step from its k-point to the true top, and the gap of 3.8 eV is DD-RSH-CAM's by our DFT code. These values leave out spin–orbit coupling, which narrows the ground state's gap by 0.12 eV. DD-RSH-CAM's share of exact exchange falls from 100% at short range to 27% at long range, which is the inverse of the crystal's electronic permittivity, and is half way between at 0.4 Å.", "As the Fermi level rises through the gap, the defect's charge goes from +1 to 0, then −1. (+1/0) lies 1.01 eV above the valence-band top and 2.77 eV below the conduction-band bottom. (0/−1) lies 3.55 eV above the valence-band top and 0.23 eV below the conduction-band bottom.", "Counting from the valence-band top, the study from r²SCAN+rVV10's energies, in HSE06's gap of 2.7 eV, has (+1/0) at 0.34 eV; (0/−1) at 2.68 eV. That puts (+1/0) 2.36 eV and (0/−1) 0.02 eV below HSE06's conduction-band bottom.", "At a charge of +1, its nearest B (at first 2.16 Å away) moves about 0.25 Å outwards. At a charge of 0, with one unpaired electron and 67% of the atoms' spin on one B, its nearest B (at first 2.16 Å away) moves about 0.1 Å outwards. At a charge of −1, its nearest B (at first 2.16 Å away) moves about 0.1 Å outwards.", "The remaining notes are on the crystal's structure and ground state.", "The crystal's relaxation moved far from the starting structure.", "The crystal's strongest bonds, judged by their lengths, formed layers before its relaxation, and now form a three-dimensional network.", "The ground state's band edges weren't searched for again with spin–orbit coupling, so its gap with that may be too wide."]}, "run_times": {"this_property": ["Our DFT code, r²SCAN DFPT permittivity and Born charges with their ground state (52 atoms, 12 k-points, further k-points of its own for the field's response): 4.6 min on 16 vCPUs (Intel Xeon).", "Our DFT code, RPA@r²SCAN dielectric matrix at one q-point with its ground state (52 atoms, 1 k-point, 5,937 empty bands, 100 eV screening cutoff): 20 min on 16 vCPUs (Intel Xeon).", "Our DFT code, DD-RSH-CAM single point (52 atoms, 4 k-points): 15 min on 32 vCPUs (Intel Xeon).", "Our DFT code, r²SCAN single point, 2 runs (52 atoms): 28 s (12 k-points) and 50 s (32 k-points) on 16 vCPUs (Intel Xeon).", "Our DFT code, r²SCAN single point with band energies, 3 runs (52 atoms): from 27 s (18 k-points, bands at 4 k-points) to 1.7 min (12 k-points, bands at 52 k-points) on 16 vCPUs (Intel Xeon), summing to 3.0 min.", "Our DFT code, HSE06 single point (52 atoms, 4 k-points): 5.5 min on 32 vCPUs (Intel Xeon).", "Our DFT code, r²SCAN DFPT Γ-point phonons, permittivity and Born charges with their ground state (52 atoms, 12 k-points, further k-points of its own for the field's response): 15 min on 16 vCPUs (Intel Xeon).", "pydefect, finite-size charge corrections, 11 runs: 2 to 3 s each on 4 vCPUs (Intel Xeon), summing to 24 s.", "Its runs, timed or not, include those on the perfect crystal, and the semilocal search for the defect's structures."]}}